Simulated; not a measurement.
{"series": "on several surfaces: first ZrCp(NMe₂)₃ binds at X–H and loses NMe₂ as HNMe₂; and in this step the radical OH replaces the grafted group's NMe₂, which leaves as a radical", "what_changes": "the surface", "about": "These values are gathered from the members' own records, and the series may have further members that aren't given here. A pair of members is compared in the methods that have both. The methods disagree on it if two put it in opposite orders, each by more than any stated margin, and it's otherwise too close to tell if one is within that margin. Signs are counted likewise. A percentage is null where the mean size is within the margin. Agreement between methods doesn't show that they're right.", "quantities": [{"quantity": "the reaction energy, in eV", "methods_and_checks": ["Plane-wave PAW DFT on slabs in the DFT code, with no zero-point terms. A learned potential proposed the structures, r²SCAN+rVV10 converged them, and any other method is a single point on those. This sort of step hasn't been checked against measurements. Where 17 of our saddles' energies from the gas were set against experiments, mostly for small molecules on silicon and metals, r²SCAN+rVV10 was off by 0.38 eV on average (70% of their mean size), and too low in 16. On the same structures the error was 0.30 eV (55%) in rev-vdW-DF2, 0.28 eV (51%) in RPBE. RPBE has no dispersion term, so can put a state that dispersion binds, as it does a large adsorbed molecule, far too high. The methods' agreement is therefore also counted without it."], "members": [{"member": "hydroxylated monoclinic ZrO₂(-111), with 4.5 bridging OH per nm²", "r²SCAN+rVV10": -2.22, "HSE06-D3(BJ)": -2.07, "rev-vdW-DF2": -2.25, "RPBE": -2.82, "ωB97M-V": -2.07}, {"member": "α-cristobalite SiO₂(101) with 4.9 single silanols per nm²", "r²SCAN+rVV10": -1.69, "HSE06-D3(BJ)": -1.6, "rev-vdW-DF2": -1.7, "RPBE": -2.05, "ωB97M-V": -1.6}], "agreement": {"margin": 0.03, "all methods but RPBE": {"on_each_member's_sign": {"agree": 2, "disagree": 0}, "on_each_pair's_order": {"agree": 1, "disagree": 0}}, "all methods": {"on_each_member's_sign": {"agree": 2, "disagree": 0}, "on_each_pair's_order": {"agree": 1, "disagree": 0}}, "HSE06-D3(BJ) against r²SCAN+rVV10": {"on_each_member's_sign": {"agree": 2, "disagree": 0}, "on_each_pair's_order": {"agree": 1, "disagree": 0}, "mean_difference": 0.12, "mean_absolute_difference_as_percent_of_the_mean_size": 6.1, "mean_absolute_difference_in_changes_between_members_as_percent_of_their_mean_size": 11.3}, "rev-vdW-DF2 against r²SCAN+rVV10": {"on_each_member's_sign": {"agree": 2, "disagree": 0}, "on_each_pair's_order": {"agree": 1, "disagree": 0}, "mean_difference": -0.02, "mean_absolute_difference_as_percent_of_the_mean_size": 1.0, "mean_absolute_difference_in_changes_between_members_as_percent_of_their_mean_size": 3.8}, "ωB97M-V against r²SCAN+rVV10": {"on_each_member's_sign": {"agree": 2, "disagree": 0}, "on_each_pair's_order": {"agree": 1, "disagree": 0}, "mean_difference": 0.12, "mean_absolute_difference_as_percent_of_the_mean_size": 6.1, "mean_absolute_difference_in_changes_between_members_as_percent_of_their_mean_size": 11.3}, "RPBE against r²SCAN+rVV10": {"on_each_member's_sign": {"agree": 2, "disagree": 0}, "on_each_pair's_order": {"agree": 1, "disagree": 0}, "mean_difference": -0.48, "mean_absolute_difference_as_percent_of_the_mean_size": 24.6, "mean_absolute_difference_in_changes_between_members_as_percent_of_their_mean_size": 45.3}}}]}